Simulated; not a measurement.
{"formula": "SrMnO3", "space_group": "Pm-3m", "property": "effective masses", "method": {"name": "r²SCAN+U without spin–orbit coupling or phonons, as the bare bands' conductivity masses, averaged over each edge's carriers at 300 K", "program": "The DFT code and BoltzTraP2 26.3.1", "known_error": "We have no test on magnets, whose masses depend strongly on the functional and the U."}, "notes": ["The distance to the next band is the least at one k-point, among the states within 0.1 eV of the edge.", "The moments are held in their order, which a real crystal may have lost at 300 K. Another order, even of nearly the same energy, can halve or double a heavy mass.", "These masses can depend strongly on the U, and with the same U two codes differed by a quarter in one of our tests. Real carriers in such a crystal may hop as small polarons, which are left out.", "The remaining notes are on the crystal's structure and ground state.", "In our tests on oxides, the gap in r²SCAN with a U missed measured ones by 0.5 eV on average, and was about as often too wide as too narrow.", "r²SCAN+U can choose the wrong magnetic order, or give one to a crystal that really has none."], "caution": "Some of these results are doubtful; see the notes after them.", "values": {"electron_mass_mₑ": 0.4, "electron_density_of_states_mass_mₑ": 3.5, "effective_density_of_conduction_states_at_300_K_per_cm3": 1.6e+20, "distance_to_the_next_conduction_band_of_its_spin_eV": 0.0, "hole_mass_mₑ": 1.8, "hole_density_of_states_mass_mₑ": 5.1, "effective_density_of_valence_states_at_300_K_per_cm3": 2.9e+20, "distance_to_the_next_valence_band_of_its_spin_eV": 0.0}, "structure": {"cell": {"a": 3.798}, "sites": [["Sr", "1a", 0, 0, 0], ["Mn", "1b", 0.5, 0.5, 0.5], ["O", "3c", 0, 0.5, 0.5]], "relaxed_in": "r²SCAN+U (U = 1.7 eV on Mn)", "starting_structure": "a calculated one from the Open Quantum Materials Database"}, "ground_state": {"method": "r²SCAN+U", "program": "dft", "energy_above_hull_meV_per_atom": 40, "magnetic_order": "antiferromagnetic"}, "notes_on_the_results": {"notes": ["Two bands of one spin meet at the conduction bottom, to within 5 meV.", "Three bands of one spin meet at the valence top, to within 5 meV.", "The gap of these bands, 0.83 eV, is well under HSE06's, 1.90, but HSE06 can overstate the gaps of such compounds, so either may be the nearer.", "The magnetic cell is twice as large as the crystal's primitive cell. That folds the bands, so the next band can be the same one, brought from another wavevector.", "The remaining notes are on the crystal's structure and ground state.", "The crystal's relaxation began in space group I4/mcm with 10 atoms in the primitive cell, and ended within 0.03 Å of the higher symmetry of space group Pm-3m.", "The crystal lies 40 meV per atom above another structure of this formula, one from the Materials Project in space group C222_1."]}, "run_times": {"this_property": ["r²SCAN+U single point with band energies, 5 runs (10 atoms, 7×7×7 k-mesh, spin-polarised): from 11 s (bands at 78 k-points) to 33 s (bands at 320 k-points) on 16 vCPUs (Intel Xeon), summing to 99 s.", "r²SCAN+U single point with band energies, 2 runs (10 atoms, 7×7×7 k-mesh, spin-polarised): 18 s (bands at 1 k-point) and 21 s (bands at 14 k-points) on 4 vCPUs (Intel Xeon).", "BoltzTraP2, band interpolation and Boltzmann transport (10 atoms, 16 bands, 597 irreducible k-points): 44 s on 4 vCPUs (AMD EPYC).", "Together these used 32 vCPU-minutes."]}}